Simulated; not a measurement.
{"formula": "KPdHfF7", "space_group": "Pnna", "property": "relaxed structure and formation energy", "method": {"name": "r²SCAN", "program": "dft", "known_error": "On oxides and halides in our tests, it missed measured formation enthalpies by 0.07 eV per atom and volumes by 1% on average. Its competing phases and elements may have used any of our builds. Put on one zero, their energies agreed within 0.13 meV per atom in nine of ten, but about one magnetic run in fifty ended in another state."}, "notes": ["DFT took every step of the relaxation. No distortion of lower symmetry was looked for, except any that an order of spins or orbitals brings, so the crystal may be unstable against one.", "The values with spin–orbit coupling rest on a further run, with no atom moved and the spins started along c. All the others leave it out.", "The hull is built from a list of measured and predicted phases of these elements, in the same method. Most of those were relaxed by a learned potential and then loosely by DFT, which in a few left the potential's cell as it was.", "In our tests the cohesive energies of 22 transition metals missed by 0.4 eV per atom on average, and a compound carries its elements' errors in proportion.", "A label such as F1 counts that element's sites, in the structure's order.", "The formation energy is relative to bcc K, fcc Pd (ferromagnetic in r²SCAN, unlike the real metal; the moments lower that metal by about 10 meV per Pd atom), hcp Hf and F₂ molecules.", "Our list of phases has no other structure of this formula, so none was compared.", "Its gap is called direct or indirect in the zone of the magnetic cell, which is twice as large as the crystal's primitive cell and folds its bands.", "r²SCAN can choose the wrong magnetic order, or give one to a crystal that really has none."], "caution": "Some of these results are doubtful; see the notes after them.", "values": {"formation_energy_eV_per_atom": -3.111, "energy_above_hull_meV_per_atom": 16, "cohesive_energy_eV_per_atom": 4.86, "band_gap_eV": 2.26, "gap_is_direct": false, "least_direct_gap_eV": 2.27, "density_g_per_cm3": 5.29, "volume_Å3_per_atom": 14.34, "magnetic_order": "antiferromagnetic", "kind_of_order_is_decided_in_this_method": true, "net_moment_μB_per_formula_unit": 0.0, "formation_energy_with_spin_orbit_eV_per_atom": -3.11, "band_gap_with_spin_orbit_eV": 2.21, "dimensions_of_bonding": 3, "is_polar": false, "nearest_neighbours_Å": {"Hf–F": 1.99, "Pd–F": 2.17, "K–F": 2.68}, "neighbours": {"K": "10 F at 2.68 to 3.03 Å", "Pd": "6 F (4 at 2.17 and 2 at 2.20 Å) [PdF₆ octahedron, angles 69 to 106°]", "Hf": "7 F at 1.99 to 2.12 Å [HfF₇ pentagonal bipyramid]", "F1": "1 Hf at 1.99 Å and 2 K at 2.78 Å", "F2 and F3": "1 Hf at 2.02 to 2.07 Å, 1 Pd at 2.17 to 2.20 Å (Hf–F–Pd 130 to 140°) and 1 K at 2.84 to 3.03 Å", "F4": "1 Hf at 2.12 Å, 1 Pd at 2.17 Å (Hf–F–Pd 111°) and 2 K at 2.68 and 3.00 Å"}, "shortest_distances_of_other_pairs_Å": {"Pd–Hf": 3.53, "K–K": 3.98}, "lowest_mixture_of_other_formulas": [{"formula": "KHfF5", "space_group": "P-1", "share_of_atoms": 0.7, "formation_energy_eV_per_atom": -3.863, "structure_is_by_analogy": true}, {"formula": "PdF2", "space_group": "Pa-3", "share_of_atoms": 0.3, "formation_energy_eV_per_atom": -1.412, "structure_is_from": "the Materials Project"}], "energy_above_that_mixture_meV_per_atom": 16}, "structure": {"cell": {"a": 11.438, "b": 7.937, "c": 6.317}, "sites": [["K", "4c", 0.25, 0, 0.2277], ["Pd", "4d", 0.598, 0.25, 0.25], ["Hf", "4d", 0.9064, 0.25, 0.25], ["F", "4d", 0.0806, 0.25, 0.25], ["F", "8e", 0.0472, 0.6731, 0.0523], ["F", "8e", 0.1063, 0.5121, 0.639], ["F", "8e", 0.2455, 0.7035, 0.9343]], "relaxed_in": "r²SCAN", "before_relaxation": {"source": "a calculated one from the Materials Project", "space_group": "Pnna", "cell": {"a": 11.41, "b": 7.901, "c": 6.277}, "sites": [["K", "4c", 0.25, 0, 0.2258], ["Pd", "4d", 0.5981, 0.25, 0.25], ["Hf", "4d", 0.9067, 0.25, 0.25], ["F", "4d", 0.0807, 0.25, 0.25], ["F", "8e", 0.0473, 0.6715, 0.0518], ["F", "8e", 0.1063, 0.5129, 0.6382], ["F", "8e", 0.2447, 0.7044, 0.9349]]}}, "notes_on_the_results": {"notes": ["Through its 6 F, Pd shares an edge with 1 Hf, and corners with 4 Hf. Through its 7 F, Hf shares an edge with 1 Pd, and corners with 4 Pd. That count leaves out K.", "Started from a learned potential's guess instead, DFT ends with 16 of the 40 atoms over 0.15 Å from the places that are given, by up to 0.39 Å for F, in a cell that is strained by up to 12%, and with other spins. That is 1850 meV higher for all 40 atoms together, or 46 meV per atom.", "The PdF₂ in the mixture lies 2 meV per atom below its usual form, which is in space group P4_2/mnm (COD 2310524).", "The relaxed crystal is itself among the listed phases, one from the Materials Project, and the Materials Project or the COD lists a sample in its space group.", "Without a U, the gap in r²SCAN of a compound with moments on an open d shell can be several times too narrow."]}, "run_times": {"relaxation_and_ground_state": ["The learned potential PET-MAD, first guess at the structure, which DFT may not use (40 atoms): 14 s on 4 vCPUs (Intel Xeon).", "r²SCAN single point, 15 runs: from 9 s (40 atoms, 12 k-points, spin-polarised, light settings) to 73 s (80 atoms, 36 k-points, spin-polarised) on 16 vCPUs (AMD EPYC), summing to 6.3 min.", "r²SCAN single point, 4 runs (40 atoms, 12 k-points, light settings): from 18 s to 44 s (spin-polarised) on 4 vCPUs (AMD EPYC), summing to 2.2 min.", "r²SCAN relaxation, 3 runs (40 atoms): from 24 s (24 k-points, 6 steps) to 32 s (12 k-points, spin-polarised, 4 steps) on 16 vCPUs (AMD EPYC), summing to 85 s.", "r²SCAN single point with band energies, 4 runs (80 atoms, spin-polarised): from 64 s (6 k-points, bands at 14 k-points) to 3.2 min (36 k-points, bands at 33 k-points) on 16 vCPUs (AMD EPYC), summing to 9.2 min.", "r²SCAN+SOC single point with band energies (80 atoms, 6 k-points, bands at 14 k-points): 4.8 min on 16 vCPUs (AMD EPYC).", "Together these used 5.9 vCPU-hours."]}}